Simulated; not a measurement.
{"formula": "CaLaFeSbO6", "space_group": "P1", "property": "effective masses", "method": {"name": "r²SCAN+U without spin–orbit coupling or phonons, as the bare bands' conductivity masses, averaged over each edge's carriers at 300 K", "program": "The DFT code and BoltzTraP2 26.3.1"}, "notes": ["A carrier's mass is the harmonic mean over directions.", "The distance to the next band is the least at one k-point, among the states within 0.1 eV of the edge.", "The moments are held in their order, which a real crystal may have lost at 300 K. Another order, even of nearly the same energy, can halve or double a heavy mass.", "Values are capped at 50 mₑ. A heavier mass is only rough, and the interpolation's noise can make it far too light.", "These masses can depend strongly on the U, and with the same U two codes differed by a quarter in one of our tests. Real carriers in such a crystal may hop as small polarons, which are left out.", "The remaining notes are on the crystal's structure and ground state.", "In our tests on oxides, the gap in r²SCAN with a U missed measured ones by 0.5 eV on average, and was about as often too wide as too narrow.", "r²SCAN+U can choose the wrong magnetic order, or give one to a crystal that really has none."], "caution": "Some of these results are doubtful; see the notes after them.", "values": {"electron_mass_mₑ": 0.55, "electron_masses_by_direction_mₑ": {"at 10° from b": 0.49, "at 16° from c": 0.56, "at 17° from the normal to the bc plane": 0.61}, "electron_density_of_states_mass_mₑ": 0.54, "effective_density_of_conduction_states_at_300_K_per_cm3": 9.8e+18, "distance_to_the_next_conduction_band_of_its_spin_eV": 0.69, "hole_mass_mₑ": 12, "hole_masses_by_direction_mₑ": {"at 8° from [1−11]": 8.1, "at 7° from [1−1−1]": 8.8, "along [110]": "over 50"}, "hole_density_of_states_mass_mₑ": 8.6, "effective_density_of_valence_states_at_300_K_per_cm3": 6.3e+20, "distance_to_the_next_valence_band_of_its_spin_eV": 0.01}, "structure": {"cell": {"a": 5.555, "b": 5.691, "c": 8.011, "alpha": 90.35, "beta": 90.38, "gamma": 91.66}, "sites": [["Ca", "1a", 0, 0, 0], ["Ca", "1a", 0.4909, 0.3951, 0.4963], ["La", "1a", 0.0164, 0.903, 0.4952], ["La", "1a", 0.5282, 0.4922, 0.9955], ["Fe", "1a", 0.0116, 0.4474, 0.2477], ["Fe", "1a", 0.5119, 0.9473, 0.7467], ["Sb", "1a", 0.0128, 0.4461, 0.7458], ["Sb", "1a", 0.5088, 0.9494, 0.245], ["O", "1a", 0.1054, 0.411, 0.9843], ["O", "1a", 0.208, 0.1707, 0.6902], ["O", "1a", 0.2272, 0.1438, 0.2922], ["O", "1a", 0.305, 0.6474, 0.6974], ["O", "1a", 0.3141, 0.6569, 0.2977], ["O", "1a", 0.4106, 0.9192, 0.0079], ["O", "1a", 0.5991, 0.9827, 0.4839], ["O", "1a", 0.7108, 0.2373, 0.1976], ["O", "1a", 0.7257, 0.2396, 0.7941], ["O", "1a", 0.7947, 0.7578, 0.1978], ["O", "1a", 0.8252, 0.7278, 0.8039], ["O", "1a", 0.908, 0.4774, 0.5096]], "relaxed_in": "r²SCAN+U (U = 2.5 eV on Fe)", "starting_structure": "a calculated one from the Materials Project"}, "ground_state": {"method": "r²SCAN+U", "program": "dft", "energy_above_hull_meV_per_atom": 21, "magnetic_order": "antiferromagnetic"}, "notes_on_the_results": {"notes": ["Holes: 8.14 mₑ at 8° from [1−11], 8.78 at 7° from [1−1−1] and 130 along [110], with a harmonic mean of 12.3. Their density-of-states mass, with all bands and valleys, is 8.56 mₑ. At the edge's own wavevector, the next band of its spin lies 0.13 eV lower. Among the states within 0.1 eV of the edge, that vertical distance falls to about 0.01 eV.", "The magnetic cell is twice as large as the crystal's primitive cell. That folds the bands, so the next band can be the same one, brought from another wavevector."], "on_the_method": {"known_error": "We have no test on magnets or on bands as narrow as its holes', whose masses depend strongly on the functional and the U, and whose real carriers often hop as small polarons."}}, "run_times": {"this_property": ["r²SCAN+U single point with band energies, 6 runs (40 atoms, 90 k-points, spin-polarised): from 91 s (bands at 7 k-points) to 10 min (bands at 320 k-points) on 16 vCPUs (AMD EPYC), summing to 39 min.", "BoltzTraP2, band interpolation and Boltzmann transport (40 atoms, 6 bands, 553 irreducible k-points): 24 s on 4 vCPUs (AMD EPYC).", "Together these used 10 vCPU-hours."]}}